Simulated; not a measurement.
{"formula": "C15H18O5", "space_group": "P2_1", "property": "spin–orbit splittings at the band edges", "method": {"name": "r²SCAN with spin–orbit coupling", "program": "dft", "known_error": "In our tests on 11 semiconductors with no atom heavier than tellurium, r²SCAN's split-off energies were typically 5% under the measured ones (in Carrier and Wei, arXiv:cond-mat/0403409), while its gaps are usually too narrow, and its spin splittings have had only one test against measurement (Sakano et al., arXiv:1205.3005)."}, "notes": ["The bands, and so the gap, were made self-consistent with spin–orbit coupling, with no atom moved.", "Coordinates of k are in the reciprocal axes of the conventional cell.", "The remaining notes are on the crystal's structure and ground state.", "In a crystal of molecules, the gap in r²SCAN+rVV10 was typically 35 to 45% narrower than by G₀W₀ in our tests."], "values": {"r²SCAN_gap_without_the_coupling_eV": 2.92, "r²SCAN_gap_with_the_coupling_eV": 2.92, "valence_top_at": "near k = (0.37, 0.17, 0.08)", "conduction_bottom_at": "Γ", "valence_spin_splitting_meV": 0, "conduction_spin_splitting_meV": 0, "conduction_spin_splitting_coefficient_α_eV_Å": "under 0.05"}, "structure": {"cell": {"a": 5.61, "b": 10.47, "c": 11.104, "beta": 89.84}, "sites": [["C", "2a", 0.0477, 0, 0.2024], ["C", "2a", 0.0564, 0.2488, 0.3642], ["C", "2a", 0.0473, 0.9621, 0.6962], ["C", "2a", 0.0801, 0.8549, 0.218], ["C", "2a", 0.0976, 0.3808, 0.3686], ["C", "2a", 0.1265, 0.6961, 0.7065], ["C", "2a", 0.15, 0.5542, 0.7156], ["C", "2a", 0.1853, 0.8266, 0.3411], ["C", "2a", 0.2452, 0.8028, 0.1211], ["C", "2a", 0.2346, 0.9143, 0.766], ["C", "2a", 0.2694, 0.7812, 0.7693], ["C", "2a", 0.3695, 0.2056, 0.5038], ["C", "2a", 0.3894, 0.9928, 0.8351], ["C", "2a", 0.4014, 0.3052, 0.0955], ["C", "2a", 0.4337, 0.4407, 0.098], ["H", "2a", 0.0193, 0.0646, 0.695], ["H", "2a", 0.0872, 0.1025, 0.0576], ["H", "2a", 0.0735, 0.8605, 0.4147], ["H", "2a", 0.1376, 0.5125, 0.6257], ["H", "2a", 0.1706, 0.8203, 0.0322], ["H", "2a", 0.1882, 0.2895, 0.8742], ["H", "2a", 0.2182, 0.0449, 0.2256], ["H", "2a", 0.2416, 0.4189, 0.4224], ["H", "2a", 0.2104, 0.7238, 0.3517], ["H", "2a", 0.2678, 0.7001, 0.1338], ["H", "2a", 0.3211, 0.5274, 0.7543], ["H", "2a", 0.2975, 0.2628, 0.5776], ["H", "2a", 0.3592, 0.8727, 0.3488], ["H", "2a", 0.3134, 0.4956, 0.042], ["H", "2a", 0.4193, 0.8488, 0.1272], ["H", "2a", 0.3603, 0.0953, 0.8335], ["H", "2a", 0.4493, 0.1193, 0.5408], ["H", "2a", 0.5048, 0.2591, 0.4538], ["O", "2a", 0.0086, 0.529, 0.9192], ["O", "2a", 0.1464, 0.2917, 0.7891], ["O", "2a", 0.1851, 0.1618, 0.4259], ["O", "2a", 0.2531, 0.2476, 0.035], ["O", "2a", 0.4516, 0.7308, 0.8356]], "relaxed_in": "r²SCAN+rVV10", "starting_structure": "a measured one from the Crystallography Open Database"}, "ground_state": {"method": "r²SCAN+rVV10", "program": "dft", "energy_above_hull_meV_per_atom": 180, "magnetic_order": "none"}, "notes_on_the_results": {"notes": ["Without the coupling, neither edge is a threefold level that lies clear of the other bands, so no split-off energy is given.", "Spins at the valence edge: the band's two branches lie within 1 meV of each other. The edge lies 0.179 Å⁻¹ from the zone-boundary point k = (0.5, 0, 0), where time reversal makes them meet, and 2.8 meV higher than the band there. That is more than the splitting, so the edge has been moved by something else, and no linear coefficient describes it.", "Spins at the conduction edge: the band's two branches lie within 1 meV of each other. Near Γ they have no splitting that is linear in k, or one with a coefficient under 0.05 eV Å.", "The remaining notes are on the crystal's structure and ground state.", "Its volume ends 7% smaller than in the measured structure from which it began. The calculation leaves out thermal and zero-point expansion."]}, "run_times": {"this_property": ["r²SCAN single point, 2 runs (76 atoms): 10 s (16 k-points) and 21 s (72 k-points) on 16 vCPUs (AMD EPYC).", "r²SCAN single point with band energies, 3 runs (76 atoms, 16 k-points): from 16 s (bands at 10 k-points) to 49 s (bands at 67 k-points) on 16 vCPUs, summing to 90 s.", "r²SCAN+SOC single point with band energies (76 atoms, 16 k-points, with a search for the band edges over many further k-points): 2.6 min on 16 vCPUs (AMD EPYC).", "Together these used 74 vCPU-minutes."]}}